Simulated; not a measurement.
{"material": "amorphous SiO₂/largely crystalline HfO₂ with an oxide layer of 75% B and 25% Sm", "family": "dipole layers between amorphous silica and largely crystalline hafnia", "design": {"dopant": "Sm", "codopant": "B", "share": 75}, "added_cations_1e14_per_cm2": {"B": 5.44, "Sm": 1.81}, "method": "Learned potentials made this structure. NEP89 quenched the two films, and PET-MAD relaxed them, and then, with every mass set to 25 u, melted the middle of the stack at 5000 K, held it at 3200 K for 4.5 ps, cooled it to 1400 K in 9 ps and then to 100 K, and relaxed it. r²SCAN in our DFT code at 500 eV (PAW, Γ point, dipole correction) then relaxed it for up to 12 steps, towards 0.12 eV/Å. Atoms tagged 0 stayed where the potentials put them, and those tagged 2 moved as one body. The undoped stacks' and crystalline oxides' values were calculated beforehand in our DFT code, with the same PAW files. A threshold shift is the vacuum step of a blank, which is the same stack with a layer of HfO₂, less this stack's. The learned potential is poor for open 4f shells, so it melted Y in place of Sm, and only the DFT relaxation tells the two apart. There Sm is trivalent, with its 4f electrons held in the core, so their levels are left out of the gap.", "check_against_measurements": "This method missed its check: for six elements, differences between mean shifts were 0.32 V off, where 0.25 was allowed and predicting no change gives 0.44. That supports a large change's direction, and not its size. The other quantities are unchecked. No measured shift was compared for B. No measured shift was compared for Sm.", "limits": "There is no silicon channel, gate metal or fixed charge, and the layer was put at the interface by hand. The potentials have no explicit long-range electrostatics. PET-MAD's energies favour large dipoles more than r²SCAN's do, so it probably exaggerates differences between layers. The slab's free faces can set its gap. The melt's height is fixed by an assumed volume for each oxide, which the added thickness mostly repeats.", "note": "This is one small glass. Its step scatters from glass to glass by 0.6 to 1.2 V, depending on the layer, so only the mean of many is a prediction. A state's shares are as our DFT code divides it among the atoms, and another division would give other shares.", "caution": "Some of these results are doubtful; see the notes after them.", "zero_of_the_shifts": "The blank only adds HfO₂ to HfO₂, which should shift nothing, yet its vacuum step lies 0.26 ± 0.05 V from that of the stack with no layer, for an unknown cause. So the zero of these shifts is unsure by about that much, and those from the blank were mostly more negative than the measured ones. This layer's mean shift is negative from the blank and positive from the stack with no layer, so the calculation doesn't show which way it moves a threshold.", "threshold_shift_of_all_cells_V": {"mean": -0.208, "standard_error": 0.078, "cells": 127, "mean_from_the_stack_with_no_layer": 0.052}, "r2SCAN": {"vacuum_step_hafnia_less_silica_eV": -2.187, "slab_gap_eV": 3.725, "highest_filled_state_shares": {"Si": 0.03, "O": 0.95, "Hf": 0.01, "B": 0.0, "Sm": 0.01}, "lowest_empty_state_shares": {"Si": 0.0, "O": 0.4, "Hf": 0.6, "B": 0.0, "Sm": 0.0}, "threshold_shift_V": 0.354, "largest_force_left_eV_per_angstrom": 0.111, "dopants": {"B": {"effective_coordination_number": 2.96, "oxygen_bond_angstrom": 1.373, "share_of_its_oxygens_on_Si": 0.24, "share_of_its_oxygens_on_Hf": 0.76}, "Sm": {"effective_coordination_number": 5.72, "oxygen_bond_angstrom": 2.332, "share_of_its_oxygens_on_Si": 0.33, "share_of_its_oxygens_on_Hf": 0.67}}, "Si_O_Si_bridges": 41, "oxygens_on_one_Si": 14, "O_O_bonds": 0}, "structure_from_the_learned_potentials": {"cell_angstrom": [10.5, 10.5, 29.0], "elements": "Si O O O O Si O Si O O O O O O O O Si O O O O Si Si O Si Si Si Si O O O O O O O O O Si O O O Si Si O O O Si O Si Si Si Si O O Si O O O O O O O Si Si O O Si Si O Si O O Hf O O O Hf O O Hf O Hf Hf Hf O O O Hf Hf Hf O O O O O O O O O O O Hf O Hf Hf O O O Hf Hf O Hf O Hf O O O O O Hf Hf O O O O O Hf O O O O Hf Hf O Hf O O O O O O O Hf Hf O O O O O O B Sm Sm O O O B B B O O B B O", "tags": "11111001100110100000000001110111011111111100100110011011011010110000000121211111112121121212121212212222112111111121222221222111221221112222122211111111111111111111", "positions_angstrom": [[1.499, 9.477, 11.468], [5.354, 6.963, 11.794], [8.49, 1.345, 14.502], [2.043, 7.973, 11.152], [4.124, 0.09, 10.475], [8.188, 0.898, 6.898], [1.486, 5.811, 5.249], [4.034, 0.149, 12.088], [5.948, 5.768, 15.122], [5.612, 6.841, 7.246], [10.018, 4.666, 8.508], [8.82, 3.566, 10.604], [2.127, 0.82, 18.455], [2.063, 1.444, 7.869], [8.807, 9.171, 10.37], [3.98, 1.221, 5.92], [5.26, 0.381, 6.491], [0.76, 6.857, 7.564], [5.217, 0.581, 8.092], [10.128, 4.132, 6.002], [8.543, 2.496, 7.225], [6.962, 6.324, 8.044], [1.515, 7.2, 6.158], [6.756, 0.891, 6.086], [4.861, 9.972, 9.2], [1.165, 6.626, 11.118], [9.993, 2.438, 10.81], [8.123, 1.598, 12.991], [9.312, 0.175, 5.924], [4.283, 1.629, 12.625], [9.649, 4.154, 18.703], [5.236, 4.312, 11.436], [3.102, 7.544, 6.372], [0.063, 9.34, 12.187], [7.425, 5.588, 11.813], [2.542, 10.181, 12.477], [6.258, 9.406, 9.795], [0.607, 4.292, 12.735], [1.463, 10.34, 10.09], [10.408, 1.735, 9.419], [6.352, 5.695, 9.43], [5.95, 5.706, 11.023], [1.259, 4.335, 5.963], [4.125, 8.691, 8.507], [1.567, 5.753, 9.818], [7.865, 5.227, 7.179], [2.407, 1.551, 6.239], [10.088, 7.012, 11.109], [2.412, 4.438, 14.854], [0.943, 5.465, 8.386], [9.067, 4.085, 7.258], [7.73, 9.161, 9.199], [7.421, 3.109, 12.767], [0.387, 9.993, 7.788], [9.334, 8.37, 11.681], [9.536, 4.621, 12.925], [1.448, 0.438, 5.543], [9.329, 1.446, 11.922], [4.662, 8.377, 15.64], [7.754, 7.709, 8.477], [0.752, 3.172, 11.552], [8.077, 10.421, 8.243], [8.3, 4.282, 11.967], [5.875, 4.446, 16.019], [0.643, 8.482, 5.606], [5.111, 9.277, 6.167], [0.287, 9.986, 6.165], [4.492, 8.036, 7.05], [2.027, 2.975, 5.505], [0.948, 0.635, 8.79], [1.867, 4.512, 7.466], [1.432, 5.634, 12.368], [8.506, 9.699, 22.212], [8.786, 9.813, 20.102], [4.626, 9.692, 23.698], [2.297, 10.282, 16.197], [4.682, 4.077, 19.49], [2.495, 3.629, 16.288], [8.471, 8.128, 15.711], [2.338, 7.89, 19.354], [3.595, 6.358, 20.138], [5.39, 7.569, 19.765], [0.672, 0.938, 23.309], [0.314, 0.742, 19.697], [7.391, 0.95, 21.929], [0.796, 6.546, 19.774], [6.808, 9.689, 14.479], [5.923, 0.945, 23.323], [5.609, 9.157, 17.175], [3.264, 6.183, 22.218], [6.049, 5.608, 19.594], [1.817, 9.685, 23.737], [6.757, 7.609, 18.129], [4.626, 6.187, 23.7], [1.728, 7.813, 17.522], [1.818, 6.182, 23.737], [7.055, 4.392, 17.147], [7.071, 6.199, 23.751], [1.821, 2.684, 23.736], [1.068, 3.837, 14.202], [4.676, 4.442, 21.735], [0.674, 7.936, 23.314], [4.672, 0.94, 21.737], [0.673, 4.435, 23.313], [5.127, 3.28, 13.131], [9.512, 1.671, 18.422], [4.629, 2.694, 23.692], [4.154, 0.239, 17.516], [0.822, 4.5, 19.816], [9.726, 8.03, 19.471], [9.318, 6.804, 17.602], [4.156, 0.817, 19.548], [4.53, 4.442, 17.289], [7.741, 5.777, 18.371], [9.919, 0.95, 21.725], [3.426, 2.637, 20.2], [9.923, 7.944, 21.73], [4.676, 7.935, 21.74], [9.876, 9.699, 23.683], [5.923, 4.445, 23.325], [8.509, 6.198, 22.218], [5.72, 3.15, 15.101], [7.394, 7.947, 21.932], [7.072, 2.696, 23.745], [7.069, 9.696, 23.742], [2.44, 5.987, 15.291], [2.724, 7.811, 15.845], [7.114, 0.052, 17.074], [2.145, 0.935, 21.921], [9.877, 6.193, 23.691], [0.793, 2.584, 20.174], [8.507, 2.699, 22.214], [3.262, 9.686, 22.22], [3.327, 9.57, 20.181], [8.518, 10.208, 15.646], [0.828, 9.267, 19.755], [9.921, 4.447, 21.729], [2.15, 7.934, 21.928], [7.394, 4.452, 21.934], [2.146, 4.435, 21.923], [8.3, 2.732, 20.073], [9.879, 2.695, 23.685], [5.925, 7.942, 23.327], [3.262, 2.687, 22.215], [10.484, 0.031, 15.592], [4.197, 7.974, 18.264], [9.41, 9.092, 17.642], [6.88, 0.646, 12.559], [8.219, 8.113, 12.762], [5.098, 9.663, 12.89], [9.201, 2.888, 19.068], [6.385, 7.433, 13.666], [7.4, 0.814, 19.133], [3.574, 4.192, 13.809], [8.557, 6.437, 20.116], [5.633, 2.308, 19.149], [2.762, 0.31, 17.345], [3.139, 4.179, 17.321], [1.12, 9.886, 15.472], [5.785, 9.819, 19.392], [1.366, 8.739, 14.782], [9.077, 7.983, 16.901], [6.288, 10.206, 13.343], [2.594, 4.394, 18.567]]}, "structure_after_r2SCAN": {"cell_angstrom": [10.5, 10.5, 29.0], "elements": "Si O O O O Si O Si O O O O O O O O Si O O O O Si Si O Si Si Si Si O O O O O O O O O Si O O O Si Si O O O Si O Si Si Si Si O O Si O O O O O O O Si Si O O Si Si O Si O O Hf O O O Hf O O Hf O Hf Hf Hf O O O Hf Hf Hf O O O O O O O O O O O Hf O Hf Hf O O O Hf Hf O Hf O Hf O O O O O Hf Hf O O O O O Hf O O O O Hf Hf O Hf O O O O O O O Hf Hf O O O O O O B Sm Sm O O O B B B O O B B O", "tags": "11111001100110100000000001110111011111111100100110011011011010110000000121211111112121121212121212212222112111111121222221222111221221112222122211111111111111111111", "positions_angstrom": [[1.563, 9.476, 11.448], [5.342, 6.729, 11.734], [8.913, 1.192, 14.34], [2.079, 7.972, 11.1], [4.164, 0.069, 10.511], [8.188, 0.898, 6.898], [1.486, 5.811, 5.249], [4.078, 0.121, 12.124], [6.476, 5.448, 14.975], [5.612, 6.841, 7.246], [10.018, 4.666, 8.508], [8.963, 3.661, 10.659], [2.832, 0.631, 18.22], [2.063, 1.444, 7.869], [8.87, 9.133, 10.323], [3.98, 1.221, 5.92], [5.26, 0.381, 6.491], [0.76, 6.857, 7.564], [5.217, 0.581, 8.092], [10.128, 4.132, 6.002], [8.543, 2.496, 7.225], [6.962, 6.324, 8.044], [1.515, 7.2, 6.158], [6.756, 0.891, 6.086], [4.861, 9.972, 9.2], [1.225, 6.609, 11.126], [10.037, 2.435, 10.768], [8.268, 1.592, 12.972], [9.312, 0.175, 5.924], [4.223, 1.604, 12.67], [10.341, 3.943, 18.442], [5.587, 4.045, 11.374], [3.102, 7.544, 6.372], [0.133, 9.37, 12.181], [7.564, 5.61, 11.86], [2.605, 10.102, 12.502], [6.275, 9.41, 9.796], [0.828, 4.225, 12.719], [1.497, 10.376, 10.099], [10.417, 1.76, 9.362], [6.45, 5.621, 9.417], [6.084, 5.532, 10.998], [1.259, 4.335, 5.963], [4.125, 8.691, 8.507], [1.566, 5.737, 9.816], [7.865, 5.227, 7.179], [2.407, 1.551, 6.239], [10.147, 6.999, 11.21], [2.817, 4.298, 14.748], [0.943, 5.465, 8.386], [9.067, 4.085, 7.258], [7.744, 9.158, 9.19], [7.699, 3.15, 12.872], [0.387, 9.993, 7.788], [9.412, 8.408, 11.662], [9.777, 4.632, 12.998], [1.448, 0.438, 5.543], [9.255, 1.364, 11.719], [5.061, 8.019, 15.398], [7.754, 7.709, 8.477], [0.821, 3.063, 11.565], [8.077, 10.421, 8.243], [8.512, 4.348, 12.053], [6.399, 4.146, 15.888], [0.643, 8.482, 5.606], [5.111, 9.277, 6.167], [0.287, 9.986, 6.165], [4.492, 8.036, 7.05], [2.027, 2.975, 5.505], [0.948, 0.635, 8.79], [1.867, 4.512, 7.466], [1.606, 5.586, 12.323], [9.232, 9.471, 21.964], [9.462, 9.511, 19.876], [5.351, 9.464, 23.45], [2.838, 10.071, 15.984], [5.376, 3.875, 19.258], [3.028, 3.423, 16.127], [8.901, 7.95, 15.492], [2.994, 7.7, 19.206], [4.282, 6.164, 19.89], [6.008, 7.415, 19.426], [1.397, 0.709, 23.061], [1.061, 0.566, 19.471], [8.116, 0.722, 21.68], [1.488, 6.319, 19.624], [6.911, 9.656, 14.587], [6.648, 0.717, 23.074], [6.201, 8.967, 16.756], [3.989, 5.955, 21.97], [6.708, 5.429, 19.36], [2.542, 9.457, 23.488], [7.303, 7.369, 17.782], [5.351, 5.958, 23.451], [2.105, 7.673, 17.477], [2.543, 5.954, 23.488], [7.614, 4.105, 16.987], [7.796, 5.97, 23.502], [2.546, 2.456, 23.487], [1.468, 3.704, 14.094], [5.401, 4.214, 21.486], [1.399, 7.708, 23.065], [5.397, 0.712, 21.489], [1.398, 4.207, 23.064], [5.432, 3.043, 13.091], [10.262, 1.467, 18.196], [5.354, 2.466, 23.443], [4.799, 0.031, 17.194], [1.459, 4.3, 19.608], [10.451, 7.806, 19.156], [9.892, 6.602, 17.287], [4.851, 0.609, 19.266], [5.094, 4.218, 17.118], [8.356, 5.567, 18.109], [10.644, 0.721, 21.477], [4.132, 2.412, 19.952], [10.648, 7.716, 21.481], [5.401, 7.707, 21.492], [10.601, 9.471, 23.435], [6.648, 4.217, 23.076], [9.234, 5.97, 21.969], [6.084, 2.829, 15.042], [8.119, 7.719, 21.684], [7.797, 2.468, 23.496], [7.794, 9.468, 23.493], [2.726, 5.812, 15.287], [3.107, 7.619, 15.794], [7.757, -0.157, 16.825], [2.87, 0.707, 21.673], [10.602, 5.965, 23.442], [1.535, 2.382, 19.993], [9.232, 2.471, 21.965], [3.987, 9.458, 21.971], [4.043, 9.362, 19.944], [9.062, 10.003, 15.362], [1.51, 9.096, 19.612], [10.646, 4.219, 21.48], [2.874, 7.706, 21.68], [8.119, 4.224, 21.685], [2.87, 4.206, 21.674], [9.031, 2.536, 19.842], [10.604, 2.467, 23.437], [6.65, 7.714, 23.078], [3.987, 2.459, 21.966], [11.009, -0.023, 15.417], [4.729, 7.801, 17.957], [9.989, 8.899, 17.369], [6.815, 0.848, 12.838], [8.301, 8.307, 12.777], [5.188, 9.679, 12.941], [9.915, 2.68, 18.816], [6.484, 7.25, 13.566], [8.115, 0.56, 18.882], [4.031, 4.216, 13.734], [9.243, 6.247, 19.826], [6.307, 2.094, 18.9], [3.407, 0.116, 17.08], [3.702, 3.959, 17.152], [1.593, 9.734, 15.325], [6.414, 9.563, 19.066], [1.715, 8.514, 14.73], [9.598, 7.796, 16.642], [6.327, 10.223, 13.499], [3.197, 4.199, 18.399]]}, "notes_on_the_results": {"known_limit": "Where our DFT code holds a lanthanide's 4f shell in the core, it uses pslibrary's PAW files with an added f projector. That projector was set by agreement with VASP, so a repeat in VASP isn't wholly independent. "}, "run_times": ["melt and quench of 2 cells with the learned potential PET-MAD, 64 runs (164 atoms): 2,184 to 7,458 s each on 4 vCPUs (AMD EPYC, Intel Xeon).", "r²SCAN relaxation in our DFT code, 128 runs (164 atoms): 127 to 865 s each on 16 vCPUs (AMD EPYC, Intel Xeon).", "HSE06 single point in our DFT code, 4 runs (164 atoms): 640 to 742 s each on 16 vCPUs (AMD EPYC, Intel Xeon)."]}